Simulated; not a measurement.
{"series": "recombinative desorption, as the site's atoms change (reaction: Cl* + H* → HCl(g); crystal: Si; face: (001)-2×1 with rebonded SB steps; cover of the other sites: Cl; site: two neighbouring rebonded atoms at a step's foot)", "what_changes": "the site's atoms", "about": "These values are gathered from the members' own records, and the series may have further members that aren't given here. A pair of members is compared in the methods that have both. The methods disagree on it if two put it in opposite orders, each by more than any stated margin, and it's otherwise too close to tell if one is within that margin. Signs are counted likewise. A percentage is null where the mean size is within the margin. Agreement between methods doesn't show that they're right.", "quantities": [{"quantity": "the barrier from the lowest earlier minimum on the surface to the saddle, in eV", "methods_and_checks": ["Plane-wave PAW DFT on slabs in the DFT code, with no zero-point terms. A learned potential proposed the structures, r²SCAN+rVV10 converged them, and any other method is a single point on those. This sort of step missed our check against measurements. Against 6 measured barriers to the desorption of H₂ from Si, Ge and diamond, and of HCl and HBr from Ge, with zero-point terms added and the lowest of our mechanisms for each, r²SCAN+rVV10 was off by 0.33 eV on average (15% of their mean size), and too high in 4. On the same structures the error was 0.34 eV (15%) in HSE06-D3(BJ), 0.43 eV (19%) in rev-vdW-DF2, 0.49 eV (21%) in RPBE. Of 8 differences over 0.3 eV between those cases, r²SCAN+rVV10 had the right sign in 8, and was off by 0.63 eV (39%) on average. Most of the references rest on desorption peaks with an assumed prefactor, and are uncertain by about 15%. The largest misses, on diamond, are each for one mechanism. RPBE has no dispersion term, so can put a state that dispersion binds, as it does a large adsorbed molecule, far too high. The methods' agreement is therefore also counted without it. A value “on a cluster” is a hybrid's on the slab, corrected to the named method on a cluster that is cut from it, and so isn't independent of that hybrid's."], "members": [{"member": "at two neighbouring rebonded atoms at a step's foot (Ge–Cl and Ge–H)", "note": "Its own record lists a doubt. Its saddle is very loose, or another motion's.", "r²SCAN+rVV10": 1.93, "CCSD(T) on a cluster": 1.97, "HSE06-D3(BJ)": 1.88, "rev-vdW-DF2": 1.59, "RPBE": 1.61, "ωB97M-V on a cluster": 1.95}, {"member": "at two neighbouring rebonded atoms at a step's foot (Si–Cl and Ge–H)", "note": "Its own record lists a doubt. Its saddle is very loose, or another motion's.", "r²SCAN+rVV10": 2.41, "CCSD(T) on a cluster": 2.47, "HSE06-D3(BJ)": 2.35, "rev-vdW-DF2": 2.07, "RPBE": 2.09, "ωB97M-V on a cluster": 2.44}, {"member": "at two neighbouring rebonded atoms at a step's foot (Si–Cl and Si–H)", "note": "Its own record lists a doubt. Its saddle is very loose, or another motion's.", "r²SCAN+rVV10": 2.97, "CCSD(T) on a cluster": 3.0, "HSE06-D3(BJ)": 2.89, "rev-vdW-DF2": 2.67, "RPBE": 2.71, "ωB97M-V on a cluster": 2.97}], "agreement": {"margin": 0.03, "all methods but CCSD(T) on a cluster and RPBE and ωB97M-V on a cluster": {"on_each_member's_sign": {"agree": 3, "disagree": 0}, "on_each_pair's_order": {"agree": 3, "disagree": 0}}, "all methods": {"on_each_member's_sign": {"agree": 3, "disagree": 0}, "on_each_pair's_order": {"agree": 3, "disagree": 0}}, "HSE06-D3(BJ) against r²SCAN+rVV10": {"on_each_member's_sign": {"agree": 3, "disagree": 0}, "on_each_pair's_order": {"agree": 3, "disagree": 0}, "mean_difference": -0.0633, "mean_absolute_difference_as_percent_of_the_mean_size": 2.6, "mean_absolute_difference_in_changes_between_members_as_percent_of_their_mean_size": 2.9}, "rev-vdW-DF2 against r²SCAN+rVV10": {"on_each_member's_sign": {"agree": 3, "disagree": 0}, "on_each_pair's_order": {"agree": 3, "disagree": 0}, "mean_difference": -0.327, "mean_absolute_difference_as_percent_of_the_mean_size": 13.4, "mean_absolute_difference_in_changes_between_members_as_percent_of_their_mean_size": 3.8}, "CCSD(T) on a cluster against r²SCAN+rVV10": {"on_each_member's_sign": {"agree": 3, "disagree": 0}, "on_each_pair's_order": {"agree": 3, "disagree": 0}, "mean_difference": 0.0433, "mean_absolute_difference_as_percent_of_the_mean_size": 1.8, "mean_absolute_difference_in_changes_between_members_as_percent_of_their_mean_size": 2.9}, "RPBE against r²SCAN+rVV10": {"on_each_member's_sign": {"agree": 3, "disagree": 0}, "on_each_pair's_order": {"agree": 3, "disagree": 0}, "mean_difference": -0.3, "mean_absolute_difference_as_percent_of_the_mean_size": 12.3, "mean_absolute_difference_in_changes_between_members_as_percent_of_their_mean_size": 5.8}, "ωB97M-V on a cluster against r²SCAN+rVV10": {"on_each_member's_sign": {"agree": 3, "disagree": 0}, "on_each_pair's_order": {"agree": 3, "disagree": 0}, "mean_difference": 0.0167, "mean_absolute_difference_as_percent_of_the_mean_size": 0.7, "mean_absolute_difference_in_changes_between_members_as_percent_of_their_mean_size": 2.9}}}, {"quantity": "the largest rise on the whole way from the reactants to the products, any desorption included, in eV", "methods_and_checks": ["Plane-wave PAW DFT on slabs in the DFT code, with no zero-point terms. A learned potential proposed the structures, r²SCAN+rVV10 converged them, and any other method is a single point on those. This sort of step missed our check against measurements. Against 6 measured barriers to the desorption of H₂ from Si, Ge and diamond, and of HCl and HBr from Ge, with zero-point terms added and the lowest of our mechanisms for each, r²SCAN+rVV10 was off by 0.33 eV on average (15% of their mean size), and too high in 4. On the same structures the error was 0.34 eV (15%) in HSE06-D3(BJ), 0.43 eV (19%) in rev-vdW-DF2, 0.49 eV (21%) in RPBE. Of 8 differences over 0.3 eV between those cases, r²SCAN+rVV10 had the right sign in 8, and was off by 0.63 eV (39%) on average. Most of the references rest on desorption peaks with an assumed prefactor, and are uncertain by about 15%. The largest misses, on diamond, are each for one mechanism. RPBE has no dispersion term, so can put a state that dispersion binds, as it does a large adsorbed molecule, far too high. The methods' agreement is therefore also counted without it. A value “on a cluster” is a hybrid's on the slab, corrected to the named method on a cluster that is cut from it, and so isn't independent of that hybrid's."], "members": [{"member": "at two neighbouring rebonded atoms at a step's foot (Ge–Cl and Ge–H)", "note": "Its own record lists a doubt.", "r²SCAN+rVV10": 2.31, "HSE06-D3(BJ)": 2.32, "rev-vdW-DF2": 2.14, "RPBE": 1.79}, {"member": "at two neighbouring rebonded atoms at a step's foot (Si–Cl and Ge–H)", "note": "Its own record lists a doubt.", "r²SCAN+rVV10": 2.82, "HSE06-D3(BJ)": 2.82, "rev-vdW-DF2": 2.69, "RPBE": 2.31}, {"member": "at two neighbouring rebonded atoms at a step's foot (Si–Cl and Si–H)", "note": "Its own record lists a doubt.", "r²SCAN+rVV10": 3.15, "HSE06-D3(BJ)": 3.13, "rev-vdW-DF2": 3.08, "RPBE": 2.71}], "agreement": {"margin": 0.03, "all methods but RPBE": {"on_each_member's_sign": {"agree": 3, "disagree": 0}, "on_each_pair's_order": {"agree": 3, "disagree": 0}}, "all methods": {"on_each_member's_sign": {"agree": 3, "disagree": 0}, "on_each_pair's_order": {"agree": 3, "disagree": 0}}, "HSE06-D3(BJ) against r²SCAN+rVV10": {"on_each_member's_sign": {"agree": 3, "disagree": 0}, "on_each_pair's_order": {"agree": 3, "disagree": 0}, "mean_difference": -0.00333, "mean_absolute_difference_as_percent_of_the_mean_size": 0.4, "mean_absolute_difference_in_changes_between_members_as_percent_of_their_mean_size": 3.6}, "rev-vdW-DF2 against r²SCAN+rVV10": {"on_each_member's_sign": {"agree": 3, "disagree": 0}, "on_each_pair's_order": {"agree": 3, "disagree": 0}, "mean_difference": -0.123, "mean_absolute_difference_as_percent_of_the_mean_size": 4.5, "mean_absolute_difference_in_changes_between_members_as_percent_of_their_mean_size": 11.9}, "RPBE against r²SCAN+rVV10": {"on_each_member's_sign": {"agree": 3, "disagree": 0}, "on_each_pair's_order": {"agree": 3, "disagree": 0}, "mean_difference": -0.49, "mean_absolute_difference_as_percent_of_the_mean_size": 17.8, "mean_absolute_difference_in_changes_between_members_as_percent_of_their_mean_size": 9.5}}}, {"quantity": "the reaction energy, in eV", "methods_and_checks": ["Plane-wave PAW DFT on slabs in the DFT code, with no zero-point terms. A learned potential proposed the structures, r²SCAN+rVV10 converged them, and any other method is a single point on those. This sort of step missed our check against measurements. Against 6 measured barriers to the desorption of H₂ from Si, Ge and diamond, and of HCl and HBr from Ge, with zero-point terms added and the lowest of our mechanisms for each, r²SCAN+rVV10 was off by 0.33 eV on average (15% of their mean size), and too high in 4. On the same structures the error was 0.34 eV (15%) in HSE06-D3(BJ), 0.43 eV (19%) in rev-vdW-DF2, 0.49 eV (21%) in RPBE. Of 8 differences over 0.3 eV between those cases, r²SCAN+rVV10 had the right sign in 8, and was off by 0.63 eV (39%) on average. Most of the references rest on desorption peaks with an assumed prefactor, and are uncertain by about 15%. The largest misses, on diamond, are each for one mechanism. RPBE has no dispersion term, so can put a state that dispersion binds, as it does a large adsorbed molecule, far too high. The methods' agreement is therefore also counted without it. A value “on a cluster” is a hybrid's on the slab, corrected to the named method on a cluster that is cut from it, and so isn't independent of that hybrid's."], "members": [{"member": "at two neighbouring rebonded atoms at a step's foot (Ge–Cl and Ge–H)", "note": "Its own record lists a doubt.", "r²SCAN+rVV10": 2.31, "HSE06-D3(BJ)": 2.32, "rev-vdW-DF2": 2.14, "RPBE": 1.79}, {"member": "at two neighbouring rebonded atoms at a step's foot (Si–Cl and Ge–H)", "note": "Its own record lists a doubt.", "r²SCAN+rVV10": 2.82, "HSE06-D3(BJ)": 2.82, "rev-vdW-DF2": 2.69, "RPBE": 2.31}, {"member": "at two neighbouring rebonded atoms at a step's foot (Si–Cl and Si–H)", "note": "Its own record lists a doubt.", "r²SCAN+rVV10": 3.15, "HSE06-D3(BJ)": 3.13, "rev-vdW-DF2": 3.08, "RPBE": 2.7}], "agreement": {"margin": 0.03, "all methods but RPBE": {"on_each_member's_sign": {"agree": 3, "disagree": 0}, "on_each_pair's_order": {"agree": 3, "disagree": 0}}, "all methods": {"on_each_member's_sign": {"agree": 3, "disagree": 0}, "on_each_pair's_order": {"agree": 3, "disagree": 0}}, "HSE06-D3(BJ) against r²SCAN+rVV10": {"on_each_member's_sign": {"agree": 3, "disagree": 0}, "on_each_pair's_order": {"agree": 3, "disagree": 0}, "mean_difference": -0.00333, "mean_absolute_difference_as_percent_of_the_mean_size": 0.4, "mean_absolute_difference_in_changes_between_members_as_percent_of_their_mean_size": 3.6}, "rev-vdW-DF2 against r²SCAN+rVV10": {"on_each_member's_sign": {"agree": 3, "disagree": 0}, "on_each_pair's_order": {"agree": 3, "disagree": 0}, "mean_difference": -0.123, "mean_absolute_difference_as_percent_of_the_mean_size": 4.5, "mean_absolute_difference_in_changes_between_members_as_percent_of_their_mean_size": 11.9}, "RPBE against r²SCAN+rVV10": {"on_each_member's_sign": {"agree": 3, "disagree": 0}, "on_each_pair's_order": {"agree": 3, "disagree": 0}, "mean_difference": -0.493, "mean_absolute_difference_as_percent_of_the_mean_size": 17.9, "mean_absolute_difference_in_changes_between_members_as_percent_of_their_mean_size": 8.3}}}]}